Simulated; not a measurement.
{"formula": "Ag3As2Se4", "space_group": "C2/c", "property": "plasma frequency and Fermi velocity", "method": {"name": "r²SCAN", "program": "The DFT code and BoltzTraP2 26.3.1", "known_error": "In our tests on 28 metals, its plasma frequencies missed the measured ones by 13% in the median and were mostly too high, most of all in the magnets Fe and FeSn, at 1.7 and 2.6 times the measured."}, "notes": ["BoltzTraP2 interpolated the bands from 1128 irreducible k-points. The sums over the Fermi surface are at 300 K, without spin–orbit coupling. The plasma frequency is Drude's, unscreened. All electrons are taken to have one mean free path λ, which isn't calculated. Correlations that make electrons heavier are left out."], "structure": {"cell": {"a": 12.134, "b": 12.249, "c": 5.642, "beta": 96.13}, "sites": [["Ag", "4e", 0, 0.0357, 0.25], ["Ag", "8f", 0.1296, 0.3772, 0.0299], ["As", "8f", 0.1538, 0.2047, 0.4854], ["Se", "8f", 0.0861, 0.3854, 0.5249], ["Se", "8f", 0.1547, 0.1289, 0.8802]], "relaxed_in": "r²SCAN", "starting_structure": "a calculated one from the Alexandria database"}, "values": {"plasma_frequency_eV": 2.04, "rms_fermi_velocity_1e5_m_per_s": 3.61, "resistivity_times_mean_free_path_1e-16_ohm_m2": 47.9, "lowest_plasma_frequency_eV": 0.62, "highest_plasma_frequency_eV": 3.15, "resistivity_times_mean_free_path_along_best_axis_1e-16_ohm_m2": 21.5, "resistivity_times_mean_free_path_along_worst_axis_1e-16_ohm_m2": 339}, "ground_state": {"method": "r²SCAN", "program": "dft", "energy_above_hull_meV_per_atom": 99, "magnetic_order": "none"}, "notes_on_the_results": {"notes": ["The plasma frequency is 3.15 eV at 3° from c, 1.46 at 3° from the normal to the bc plane and 0.62 along b, with a root mean square of 2.04. On their own k-mesh, these sums have 0.28 states per eV and atom at the Fermi level.", "The resistivity times λ is 21.5 × 10⁻¹⁶ Ω m² at 3° from c, 75.8 at 3° from the normal to the bc plane and 339 along b, with a harmonic mean of 47.9."]}, "run_times": {"this_property": ["r²SCAN single point with band energies, 8 runs (18 atoms, 135 k-points): from 38 s (bands at 60 k-points) to 2.6 min (bands at 320 k-points) on 16 vCPUs, summing to 12 min.", "BoltzTraP2, band interpolation and Boltzmann transport, 4 runs (18 atoms): from 3 s (5 bands, 60 irreducible k-points) to 7 s (6 bands, 1,128 irreducible k-points) on 4 vCPUs (AMD EPYC), summing to 17 s.", "Together these used 3.1 vCPU-hours."]}}